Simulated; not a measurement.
{"material": "amorphous Al₀.₆In₀.₄O₁.₂₉N₀.₁₄ on 4H-SiC", "family": "amorphous insulators on GaN and silicon carbide", "design": {"channel": "4H-SiC", "host": "Al", "guest": "In", "share": 0.4, "nitrogen": 0.1}, "what": "one cell of amorphous Al₀.₆In₀.₄O₁.₂₉N₀.₁₄", "formula": "Al30In20N6O66", "method": "Quenched from the melt with the learned potential PET-MAD, which also gave the vibrations, and relaxed with its cell in r²SCAN (our DFT code). The gap with vibrations is from one snapshot, so its difference from the gap at rest is noisy. A gap is at Γ. It passes over one filled level for every 20 anions, and up to as many empty ones that are spread over fewer than ten atoms. The optical permittivity is from r²SCAN in VASP.", "check_against_measurements": {"summary": "Barriers for holes were compared with 18 photoemission values from three groups, mostly of simple oxides on GaN. A change of insulator within one group's values was 0.63 eV off, against 1.03 eV for predicting no change, but among the metal oxides alone it was hardly better than predicting no change. Barriers for electrons failed the same check (1.6 eV off, no better than no change), and oxynitrides, the interface's own dipole and the other properties are unchecked.", "properties": {"barrier for holes": {"bar": "missed, with an error in a change of 0.63 eV, where 0.5 was allowed and predicting no change gives 1.03", "least_change_taken_as_resolved": "0.65 eV"}}, "failed": {"barrier for electrons": "an error in a change of 1.63 eV, against a bar of 0.50 and 1.60 for predicting no change"}}, "known_limit": "Against 12 measured cases on GaN and SiC, ten of this method's conduction edges were within about 0.8 eV, as often high as low. MgO's was about 3 eV too low, and that of an oxide of Al and Ti 1.5 eV too high. So a change in the barrier for electrons between insulators was no better than predicting none.", "caveats": ["By our own rule, a cell is partly crystallised if its cations' strongest Bragg peak is over half a perfect crystal's. Glassy ones have 0.15 to 0.4 of it, and some lie between.", "The hybrid's gaps of these glasses can miss those of real films by about 2 eV either way. Silica's is 9.9 eV against a measured 8.9 (Afanas'ev and Stesmans, 2000), and MgO's barriers on GaN are 2.3 eV for holes and 0.1 for electrons, against a measured 1.2 and 2.8 (Supardan and colleagues, 2019)."], "quench_ps": 13.8, "partly_crystallised": false, "density_g_cm3": 4.559, "optical_permittivity_zz": 3.412, "gap_ev": {"r2scan": 2.232, "hse06": 3.115, "dielectric_dependent_pbe0": 4.206, "dielectric_dependent_pbe0_with_vibrations": 3.98}, "cations": {"Al": {"anions_around": 4.333, "median_bond_angstrom": 1.795}, "In": {"anions_around": 5.15, "median_bond_angstrom": 2.159}}, "largest_force_left_ev_angstrom": 0.045, "structure_from_learned_potential": {"lattice_angstrom": [[11.564, 0.0, 0.0], [0.0, 11.564, 0.0], [0.0, 0.0, 11.564]], "sites_fractional": [["In", 0.0632, 0.0018, 0.0833], ["O", 0.6074, 0.2961, 0.9707], ["O", 0.758, 0.4532, 0.1106], ["O", 0.3143, 0.2408, 0.5134], ["O", 0.8966, 0.9551, 0.7777], ["O", 0.8576, 0.6606, 0.1869], ["O", 0.2589, 0.3726, 0.1124], ["In", 0.9777, 0.3939, 0.4069], ["O", 0.5017, 0.3802, 0.1437], ["O", 0.1823, 0.556, 0.8013], ["O", 0.7914, 0.6527, 0.6319], ["N", 0.5678, 0.6712, 0.0078], ["O", 0.3872, 0.576, 0.2236], ["O", 0.067, 0.3347, 0.2553], ["Al", 0.6239, 0.6921, 0.3903], ["O", 0.9316, 0.5597, 0.3547], ["Al", 0.7704, 0.3106, 0.1839], ["Al", 0.799, 0.5343, 0.2511], ["In", 0.2624, 0.935, 0.2927], ["In", 0.948, 0.3238, 0.6785], ["O", 0.32, 0.0356, 0.5998], ["In", 0.5452, 0.0595, 0.6642], ["In", 0.7034, 0.406, 0.468], ["Al", 0.6179, 0.1789, 0.3796], ["In", 0.0304, 0.9396, 0.418], ["In", 0.3447, 0.6134, 0.8736], ["Al", 0.4574, 0.2958, 0.5386], ["O", 0.9992, 0.2176, 0.4516], ["O", 0.4556, 0.4763, 0.8984], ["Al", 0.1884, 0.7255, 0.5225], ["Al", 0.2068, 0.9369, 0.6213], ["Al", 0.778, 0.5122, 0.7088], ["O", 0.3883, 0.0176, 0.9223], ["O", 0.2656, 0.7911, 0.637], ["In", 0.2811, 0.1909, 0.7011], ["In", 0.0319, 0.0792, 0.7515], ["Al", 0.9899, 0.2399, 0.0174], ["O", 0.1267, 0.1702, 0.0536], ["O", 0.738, 0.7901, 0.4351], ["O", 0.2809, 0.6653, 0.0327], ["In", 0.77, 0.0435, 0.1155], ["N", 0.0305, 0.4, 0.0077], ["Al", 0.5174, 0.9206, 0.2942], ["N", 0.4716, 0.2286, 0.6875], ["In", 0.8819, 0.484, 0.935], ["O", 0.8197, 0.7505, 0.9804], ["Al", 0.1786, 0.7614, 0.0851], ["N", 0.8455, 0.2107, 0.0877], ["O", 0.1927, 0.8974, 0.0158], ["O", 0.8167, 0.3837, 0.3073], ["In", 0.7612, 0.2179, 0.8997], ["Al", 0.3748, 0.4248, 0.2067], ["O", 0.9491, 0.5156, 0.7585], ["Al", 0.2771, 0.4645, 0.4728], ["Al", 0.8776, 0.7991, 0.1107], ["O", 0.4448, 0.6409, 0.7171], ["O", 0.8067, 0.3622, 0.7966], ["O", 0.6854, 0.5609, 0.3498], ["O", 0.8757, 0.1452, 0.6435], ["Al", 0.5476, 0.2347, 0.1066], ["O", 0.7043, 0.9746, 0.5989], ["O", 0.0693, 0.9949, 0.5867], ["Al", 0.877, 0.8229, 0.8508], ["Al", 0.3659, 0.0858, 0.4614], ["O", 0.0663, 0.6677, 0.5955], ["O", 0.1894, 0.9828, 0.7772], ["O", 0.8673, 0.0092, 0.4174], ["O", 0.6007, 0.0805, 0.0623], ["Al", 0.7888, 0.0339, 0.7081], ["Al", 0.1174, 0.4269, 0.1479], ["O", 0.4107, 0.9482, 0.3939], ["O", 0.2543, 0.7685, 0.2247], ["O", 0.9955, 0.7653, 0.3769], ["O", 0.0011, 0.7419, 0.8283], ["O", 0.5531, 0.3264, 0.4214], ["In", 0.6666, 0.796, 0.6268], ["O", 0.437, 0.924, 0.1591], ["O", 0.7986, 0.8919, 0.2131], ["Al", 0.8729, 0.1441, 0.4891], ["O", 0.6388, 0.4739, 0.6357], ["In", 0.9048, 0.6675, 0.5008], ["O", 0.3461, 0.7979, 0.8479], ["O", 0.402, 0.1712, 0.0999], ["In", 0.4695, 0.3106, 0.8443], ["O", 0.7229, 0.8008, 0.8016], ["O", 0.4054, 0.4521, 0.56], ["O", 0.2544, 0.6182, 0.435], ["In", 0.5893, 0.4907, 0.0216], ["O", 0.5497, 0.7722, 0.2857], ["Al", 0.0547, 0.6294, 0.7474], ["O", 0.9066, 0.9427, 0.0288], ["O", 0.138, 0.4103, 0.4948], ["Al", 0.6893, 0.7028, 0.9151], ["O", 0.9444, 0.1747, 0.8866], ["Al", 0.2771, 0.925, 0.8886], ["O", 0.6372, 0.0126, 0.3258], ["O", 0.8601, 0.4313, 0.56], ["N", 0.2943, 0.2674, 0.8841], ["O", 0.7339, 0.5617, 0.8611], ["O", 0.5107, 0.1307, 0.4825], ["O", 0.271, 0.1102, 0.3417], ["O", 0.0923, 0.9839, 0.2546], ["O", 0.5079, 0.8818, 0.6703], ["Al", 0.2575, 0.626, 0.2812], ["Al", 0.999, 0.6671, 0.2555], ["Al", 0.5101, 0.5554, 0.6112], ["Al", 0.7588, 0.9215, 0.3594], ["O", 0.5547, 0.6728, 0.5228], ["Al", 0.4565, 0.0313, 0.0508], ["O", 0.1921, 0.8645, 0.456], ["N", 0.1065, 0.2549, 0.7237], ["In", 0.1541, 0.3832, 0.8528], ["O", 0.1253, 0.5703, 0.2175], ["O", 0.6842, 0.096, 0.7972], ["In", 0.4487, 0.7245, 0.1272], ["In", 0.1769, 0.2541, 0.3837], ["Al", 0.4005, 0.7858, 0.7073], ["O", 0.647, 0.2271, 0.2282], ["O", 0.7455, 0.2134, 0.4536], ["Al", 0.2732, 0.2336, 0.0367], ["O", 0.0332, 0.766, 0.1328], ["O", 0.3056, 0.3995, 0.3376]]}, "structure_after_r2scan": {"lattice_angstrom": [[11.563, 0.111, 0.022], [0.111, 11.594, -0.039], [0.022, -0.039, 11.536]], "sites_fractional": [["In", 0.0615, 0.0053, 0.0841], ["O", 0.6099, 0.2946, 0.9707], ["O", 0.7561, 0.4523, 0.1116], ["O", 0.3141, 0.2413, 0.5141], ["O", 0.8955, 0.9533, 0.7769], ["O", 0.8588, 0.6586, 0.1838], ["O", 0.2592, 0.3734, 0.1124], ["In", 0.9762, 0.3954, 0.4068], ["O", 0.5019, 0.379, 0.1433], ["O", 0.1837, 0.5551, 0.8008], ["O", 0.7907, 0.6516, 0.6301], ["N", 0.5668, 0.6707, 0.0082], ["O", 0.387, 0.5751, 0.2232], ["O", 0.0683, 0.3364, 0.2561], ["Al", 0.6231, 0.6935, 0.3898], ["O", 0.9298, 0.5608, 0.3544], ["Al", 0.7697, 0.3107, 0.1846], ["Al", 0.7987, 0.5348, 0.2492], ["In", 0.2638, 0.9354, 0.2935], ["In", 0.9517, 0.3231, 0.6738], ["O", 0.3182, 0.0359, 0.5982], ["In", 0.5445, 0.0583, 0.6659], ["In", 0.7018, 0.4068, 0.4653], ["Al", 0.6177, 0.1793, 0.3799], ["In", 0.0303, 0.938, 0.4175], ["In", 0.3452, 0.6131, 0.8732], ["Al", 0.4566, 0.2945, 0.5394], ["O", 0.9985, 0.22, 0.4545], ["O", 0.4569, 0.4755, 0.8986], ["Al", 0.189, 0.7259, 0.5237], ["Al", 0.2076, 0.9371, 0.6202], ["Al", 0.7789, 0.5108, 0.7053], ["O", 0.3887, 0.0174, 0.922], ["O", 0.2665, 0.7911, 0.6373], ["In", 0.281, 0.1894, 0.7038], ["In", 0.0306, 0.0779, 0.7523], ["Al", 0.9908, 0.2412, 0.0188], ["O", 0.1286, 0.1711, 0.0543], ["O", 0.7359, 0.7912, 0.435], ["O", 0.2803, 0.6655, 0.0322], ["In", 0.7716, 0.0447, 0.1163], ["N", 0.0301, 0.4002, 0.0081], ["Al", 0.5181, 0.9214, 0.2928], ["N", 0.4709, 0.2269, 0.6883], ["In", 0.884, 0.4841, 0.9315], ["O", 0.8155, 0.7543, 0.9814], ["Al", 0.1783, 0.7632, 0.0856], ["N", 0.8487, 0.2092, 0.0911], ["O", 0.1926, 0.8987, 0.0172], ["O", 0.8169, 0.3846, 0.3073], ["In", 0.7641, 0.2189, 0.8969], ["Al", 0.3746, 0.4244, 0.2067], ["O", 0.9524, 0.5135, 0.756], ["Al", 0.2759, 0.4645, 0.4734], ["Al", 0.878, 0.7994, 0.1103], ["O", 0.4458, 0.6408, 0.7177], ["O", 0.8099, 0.3624, 0.7949], ["O", 0.6842, 0.5618, 0.3479], ["O", 0.8745, 0.1439, 0.6433], ["Al", 0.5488, 0.2335, 0.1057], ["O", 0.7031, 0.9729, 0.599], ["O", 0.0677, 0.9923, 0.5879], ["Al", 0.8735, 0.823, 0.8512], ["Al", 0.3667, 0.0869, 0.4614], ["O", 0.0671, 0.6695, 0.5962], ["O", 0.1908, 0.9832, 0.7776], ["O", 0.867, 0.0101, 0.4165], ["O", 0.6015, 0.079, 0.0624], ["Al", 0.7885, 0.0332, 0.7064], ["Al", 0.1172, 0.4272, 0.1481], ["O", 0.4121, 0.9486, 0.3944], ["O", 0.2547, 0.7686, 0.2249], ["O", 0.9949, 0.7648, 0.377], ["O", 0.997, 0.7384, 0.83], ["O", 0.552, 0.3266, 0.4225], ["In", 0.6654, 0.795, 0.6269], ["O", 0.4364, 0.9252, 0.1584], ["O", 0.7994, 0.8921, 0.2139], ["Al", 0.873, 0.1451, 0.4888], ["O", 0.6388, 0.4744, 0.6344], ["In", 0.9058, 0.6695, 0.5014], ["O", 0.3463, 0.7979, 0.8493], ["O", 0.4033, 0.1719, 0.0995], ["In", 0.47, 0.3093, 0.8459], ["O", 0.7207, 0.8003, 0.8012], ["O", 0.4039, 0.4525, 0.5611], ["O", 0.2537, 0.6174, 0.4349], ["In", 0.5889, 0.4904, 0.0223], ["O", 0.5495, 0.7728, 0.2839], ["Al", 0.0549, 0.6279, 0.7474], ["O", 0.9079, 0.9418, 0.0295], ["O", 0.1365, 0.4122, 0.4948], ["Al", 0.6882, 0.7031, 0.9155], ["O", 0.9463, 0.172, 0.8897], ["Al", 0.2775, 0.9261, 0.8904], ["O", 0.6363, 0.013, 0.3255], ["O", 0.858, 0.4309, 0.5605], ["N", 0.2951, 0.2675, 0.8842], ["O", 0.7362, 0.563, 0.8596], ["O", 0.5107, 0.1318, 0.482], ["O", 0.2726, 0.1108, 0.3406], ["O", 0.0928, 0.9843, 0.2552], ["O", 0.5065, 0.8818, 0.6721], ["Al", 0.2567, 0.6262, 0.281], ["Al", 0.9979, 0.6662, 0.2552], ["Al", 0.5093, 0.5553, 0.6093], ["Al", 0.7588, 0.9222, 0.3602], ["O", 0.5531, 0.6726, 0.5218], ["Al", 0.4579, 0.0314, 0.0501], ["O", 0.1931, 0.8635, 0.4558], ["N", 0.1065, 0.2523, 0.7262], ["In", 0.154, 0.3836, 0.8525], ["O", 0.1254, 0.5702, 0.2184], ["O", 0.6844, 0.0974, 0.7969], ["In", 0.4462, 0.724, 0.1279], ["In", 0.1784, 0.2557, 0.384], ["Al", 0.4009, 0.7858, 0.7085], ["O", 0.6479, 0.2263, 0.2281], ["O", 0.7453, 0.2143, 0.4523], ["Al", 0.2736, 0.2342, 0.0368], ["O", 0.033, 0.7649, 0.1333], ["O", 0.306, 0.399, 0.3379]]}, "run_times": ["r²SCAN and HSE06 on the channel's crystal in our DFT code (8 atoms): 8 s on 16 vCPUs (Intel Xeon).", "melt, quench and vibrations of the glass with PET-MAD, 6 runs (122 atoms): 2,618 to 3,286 s each on 4 vCPUs (AMD EPYC).", "r²SCAN relaxation of the glass in our DFT code, 6 runs (122 atoms): 115 to 211 s each on 16 vCPUs (AMD EPYC, Intel Xeon).", "levels of the glass in our DFT code, once with HSE06 and twice with dielectric-dependent PBE0, 6 runs (122 atoms): 217 to 727 s each on 16 vCPUs (AMD EPYC, Intel Xeon).", "melt and quench of the insulator on the channel with PET-MAD, 10 runs (296 atoms): 1,375 to 2,156 s each on 16 vCPUs (AMD EPYC).", "r²SCAN relaxation of the stack in our DFT code, 10 runs (392 atoms): 170 to 705 s each on 16 vCPUs (AMD EPYC, Intel Xeon)."]}